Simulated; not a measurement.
{"formula": "NiAl2Si", "space_group": "Pnma", "property": "Bader charges", "method": {"name": "r²SCAN, with Bader's analysis of the density", "program": "our DFT code", "known_error": "In our tests on over 100 crystals, our DFT code's and VASP's mean charges of an element differed by 0.01 e in the median, and by about 0.3 e at most, in perchlorates, where our DFT code's match a calculation with all the electrons."}, "notes": ["A Bader charge is not an oxidation state: in a salt it's usually smaller, and in an alloy it also counts how the atoms share the space.", "Our own script averages the atoms' charges, and gives any maximum of the density on a bond between two like atoms of a non-metal or metalloid to those atoms.", "Electrons between the atoms, as in an electride, count as an atom's unless the density has a maximum there."], "structure": {"cell": {"a": 6.185, "b": 7.413, "c": 4.846}, "sites": [["Ni", "4c", 0.1495, 0.25, 0.0298], ["Al", "8d", 0.1586, 0.5511, 0.8293], ["Si", "4c", 0.0301, 0.25, 0.5642]], "relaxed_in": "r²SCAN", "starting_structure": "a calculated one from the Alexandria database"}, "values": {"mean_charges_e": {"Ni": -2.62, "Al": 1.82, "Si": -1.01}, "mean_basin_volumes_Å3": {"Ni": 21.6, "Al": 6.9, "Si": 20.3}}, "ground_state": {"method": "r²SCAN", "program": "our DFT code", "energy_above_hull_meV_per_atom": 113, "magnetic_order": "none"}, "run_times": {"this_property": ["Our DFT code, r²SCAN single point with Bader charges (16 atoms, 400 k-points): 22 s on 16 vCPUs (Intel Xeon)."]}}